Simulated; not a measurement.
{"formula": "Zn2SeS", "space_group": "P-4m2", "property": "point defect", "of": {"defect": "Al on Zn's site"}, "method": {"name": "r²SCAN supercell at one k-point, searched from several starting structures in PBEsol, corrected for its size, and set against HSE06's band edges", "program": "VASP 6.6.1, with our DFT code for the band edges and the permittivity, and pydefect 0.10.1 for the correction", "known_error": "Twenty donors' levels were 0.15 eV from measured ones on average, but the seven deeper than 0.1 eV were 0.4 off and the worst 1.4; formation energies were 0.5 eV off for Schottky and Frenkel pairs, nearly all in halides, and a like calculation of neutral oxygen vacancies was 0.8 eV off."}, "notes": ["Charges from +1 to −1 were calculated, in a supercell of 48 atoms whose images lie 10.3 Å apart. There, at one mean-value k-point, away from Γ, VASP relaxed twelve defect structures with PBEsol, and then, with r²SCAN, the best at each charge that the defect held. A relaxation stops, often at its first step in the second functional, once it is predicted to gain under 4 meV more in the first or 8 meV in the second, and that gain is counted. One that runs out of steps may have up to 50 meV left. The size correction (after Kumagai and Oba) uses a static permittivity of 9.0.", "The remaining notes are on the crystal's structure and ground state.", "The gap in r²SCAN is typically 20 to 30% too narrow, by our tests."], "caution": "Some of these results are doubtful; see the notes after them.", "values": {"host_band_gap_eV": 2.76, "stable_charges": [1, 0], "transition_levels": [{"charges": "+1/0", "above_valence_band_eV": 2.73, "below_conduction_band_eV": 0.03, "kind": "shallow donor"}], "formation_energy_with_fermi_level_at_valence_band_top_eV": {"+1": -1.57, "0": 1.15, "-1": 4.46}, "formation_energy_with_fermi_level_in_mid_gap_eV": -0.2, "growth_for_these_energies": {"favours_the_defect": "most", "chemical_potentials_from_elements_at_0_K_eV": {"Al": -0.28, "Zn": 0.0}, "in_equilibrium_with": ["the phases into which the crystal would decompose, in its place", "elemental Zn", "solid ZnS from the Materials Project", "solid ZnAl₂S₄ from the Materials Project"]}}, "structure": {"cell": {"a": 3.909, "c": 5.527}, "sites": [["Zn", "2g", 0, 0.5, 0.2629], ["Se", "1a", 0, 0, 0], ["S", "1c", 0.5, 0.5, 0.5]], "relaxed_in": "r²SCAN", "starting_structure": "a calculated one from the Materials Project"}, "ground_state": {"method": "r²SCAN", "program": "our DFT code", "energy_above_hull_meV_per_atom": 10, "magnetic_order": "none"}, "notes_on_the_results": {"notes": ["Aligned by the mean electrostatic potential, HSE06's valence-band top lies 0.38 eV below r²SCAN's, and its conduction-band bottom 0.21 eV above r²SCAN's, whose gap is 2.16 eV with the supercell's settings. Unless it is said below, a deep level stays put while those edges move, so its depth changes by that edge's shift.", "The level (+1/0) is shallow: no deeper state of its electron was found by a search that began in PBEsol, and a hydrogen-like model with a calculated band mass of 0.17 free-electron masses binds it by roughly 0.029 eV. No negative state was found to be stable in the gap (though the crossing (+1/−1) lies only 0.26 eV inside the conduction band).", "At a charge of +1, it has 2 S at 2.29 Å and 2 Se at 2.38 Å, where Zn had 2 S at 2.35 Å and 2 Se at 2.44 Å.", "At a charge of −1 it or the atoms near it can rearrange, but the best such structure that was found misses being stable by 0.55 eV where it comes nearest: it has 2 S at 2.34 Å, 2 Se at 2.45 to 2.65 Å and 1 Zn at 2.49 Å, where Zn had 2 S at 2.35 Å and 2 Se at 2.44 Å, and lies 0.5 Å off the site, and one Zn atom has moved 1.2 Å towards the defect's site.", "These energies put the crystal 10 meV per atom above its competing phases of other formulas, which is within the functional's error, so it is taken as level with them, which narrows the chemical potentials' range or fixes them.", "With the Fermi level less than 1.57 eV above the valence-band top its energy is below zero, so it would form until it had pushed the Fermi level back.", "Only the nearest neighbours are listed, so longer bonds may be left out. HSE06 often makes so wide a gap too narrow, by a few tenths of an eV or, in the widest, by over 2 eV, so levels may lie further from one edge or both than is given, and one just inside the true gap may be missed. The edges' error also passes into the formation energies of charged states, and of those with a shallow or localised carrier."]}, "run_times": {"this_property": ["Our DFT code, r²SCAN single point (4 atoms, 96 k-points): 10 s on 4 vCPUs (AMD EPYC 7R43).", "Our DFT code, HSE06 single point (4 atoms, 108 k-points): 9 s on 16 vCPUs (Intel Xeon).", "Our DFT code, r²SCAN single point with band energies (4 atoms, 216 k-points, bands at 4 k-points): 4 s on 4 vCPUs (AMD EPYC 9R45).", "Our DFT code, r²SCAN DFPT Γ-point phonons, permittivity and Born charges with their ground state (4 atoms, 245 k-points, further k-points of its own for the field's response): 20 s on 4 vCPUs (AMD EPYC 9R45).", "pydefect, finite-size charge corrections, 12 runs: 2 to 3 s each on 4 vCPUs, summing to 26 s.", "Its runs, timed or not, include those on the perfect crystal, and any on an element, but not those behind its hull of competing phases."]}}